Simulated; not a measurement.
{"fragment": "Al(N(CH3)2)(EtCp)", "formula": "AlC9H15N", "abbreviations": {"EtCp": "ethylcyclopentadienyl, C7H9"}, "face": "RuAl(100)", "about": "Part of a network of reactions for the thermal atomic layer deposition of RuAl on itself. The slab was cut from the crystal at rev-vdW-DF2's lattice (a = 2.993 Å), and is 8.8 Å thick, with its lowest 57% of atoms held and Al outermost. In rev-vdW-DF2 it had the lowest surface energy of 8 endings of 5 low-index faces that aren't polar, each in its smallest cell, at chemical potentials midway between those of the film's equilibria with its two neighbouring solids. In rev-vdW-DF2's tests of this slab with Cl, CO and an adatom, a finer k-mesh than the energies' moved an energy of adsorption by up to 0.02 eV (0.9%), a wider cell (where the site was the same) by 0.02 eV (0.9%), and more held layers by 0.02 eV (1.2%), where the percentages are of those energies' mean size.", "method": "Plane-wave PAW DFT. rev-vdW-DF2 made the structures and vibrations, from starts that learned potentials proposed, and r²SCAN+rVV10, optB88-vdW and RPBE are single points on those structures. optB88-vdW is close kin to rev-vdW-DF2, so their agreement shows little, and RPBE has no dispersion, so it binds large fragments too weakly. A star marks what is adsorbed. Each fragment is alone in its cell on a clean face, where a film that grows is crowded and rough. Energies are electronic, with no zero-point energy unless they say so. The slab is Al72Ru54, with its lowest 72 atoms held, in a cell of 1.61 nm² by 30 Å, with a dipole correction. Its k-mesh is 2×2 shifted for structures and 3×3 for energies, which are extrapolated from a Gaussian smearing of 0.2 eV. Each energy had a search for lower electronic states. rev-vdW-DF2's also tested for a magnet, and the other methods have spin only where it found one. Free molecules and solids were relaxed in rev-vdW-DF2 too, in cells and meshes of their own, and each method has one cutoff for them and the slab. Atoms count as bonded within 1.22 times the sum of their covalent radii plus 0.1 Å, and hollows of different stacking aren't told apart. Wavenumbers are with the slab held still, so by the reduced mass the stretch of a bond to one of its atoms is too low, by up to about half where that atom is much the lighter.", "search": "The learned potential PET-MAD relaxed 112 starts, which were made by docking it at random sites. It then tried 96 changes to the lowest. Another learned potential relaxed 144 more starts. DFT relaxed 4 of the proposed structures.", "known_errors": ["Against 9 binding energies of H, O and small molecules on Ru, Rh and Ir, derived from measurements, the mean absolute error was 0.33 eV (29% of the mean size) in rev-vdW-DF2, 0.49 (43%) in r²SCAN+rVV10, 0.33 (29%) in optB88-vdW and 0.29 (25%) in RPBE. In rev-vdW-DF2, all of them were too strong. RPBE's error is mostly that of NH₃ and two alkanes, which it binds too weakly or not at all. In rev-vdW-DF2, 7 differences between them of over 0.2 eV (0.61 on average) were 25% off, and 100% had the right sign. So rev-vdW-DF2 missed our pass mark (0.2 eV and 25%, with differences under 50% off and 85% right in sign). Trends between faces are barely tested. No measured case had a halogen, a precursor or a large ligand, or was on Mo or a compound.", "In all 26 whole reactions that were checked against tabulated enthalpies (of metal halides, carbonyls and RuO₄), all four methods put the way from the gaseous precursor to the film too far uphill, by a mean 1.6 to 1.9 eV a molecule (47% to 57% of the mean size). Their spread doesn't show this error, and how it's shared among the steps is unknown.", "A random 75 early fragments were searched again, about three times as hard and from another seed. In rev-vdW-DF2 that found a state over 0.1 eV lower (3% of a mean formation energy) in 6 of them, by at most 0.8 eV. The larger ones among them had had about 50 to 65 starts on PET-MAD, where later ones have 112."], "first_starts_that_became_something_else_on_PET-MAD": {"Al(N(CH3)2)* + (EtCp)*": 4}, "formation_energy_eV": {"reaction": "Al(solid) + 9 CH4(g) + NH3(g) → Al(N(CH3)2)(EtCp)* + 12 H2(g)", "rev-vdW-DF2": 6.79, "r²SCAN+rVV10": 7.92, "optB88-vdW": 6.5, "RPBE": 9.8, "range": "3.30 eV, 43% of their mean size (1.42 eV without RPBE)", "signs": "agree"}, "in_rev-vdW-DF2": {"bonded": "Al to 4 Al and 1 Ru; N to 1 Al", "bonds_to_the_slab_Å": {"Al1–Ru(s)": [2.43], "Al1–Al(s)": [2.67, 2.86, 2.88, 2.97], "N22–Al(s)": [2.04]}, "own_bonds_Å": {"C2–C6": 1.53, "C6–C9": 1.5, "C9–C10": 1.42, "C10–C12": 1.41, "Al1–C14": 2.19, "C12–C14": 1.42, "Al1–C16": 2.21, "C9–C16": 1.42, "C14–C16": 1.46, "Al1–N22": 1.97, "C18–N22": 1.47, "N22–C23": 1.47}, "bader_charge_e": 0.11, "bader_charges_e": {"Al1": 1.88, "C2": 0.02, "C6": 0.05, "C9": -0.05, "C10": -0.18, "C12": -0.08, "C14": -0.35, "C16": -0.34, "C18": 0.3, "N22": -1.49, "C23": 0.3}, "work_function_eV": {"clean": 3.39, "with_it": 2.99}, "d_band_centre_of_the_bonded_atoms_when_clean_eV": -1.23, "largest_move_of_a_slab_atom_Å": 0.6, "poses_and_their_eV_above_it_on_the_structures_mesh": [["Al to 4 Al and 1 Ru; N to 1 Al", 0.0], ["Al to 4 Al and 1 Ru; C to 1 Al (×2); N to 1 Al", 0.41], ["Al to 4 Al and 1 Ru; C to 1 Al; N to 1 Al", 0.42]], "structure_Å": "Al1 0.00 0.00 1.77; C2 3.55 -1.17 3.77; H3 3.31 -0.73 4.74; H4 4.61 -1.49 3.80; H5 3.47 -0.39 3.00; C6 2.65 -2.36 3.44; H7 2.78 -3.15 4.20; H8 2.97 -2.82 2.49; C9 1.19 -2.03 3.35; C10 0.16 -2.91 2.89; H11 0.32 -3.94 2.58; C12 -1.09 -2.27 3.04; H13 -2.05 -2.70 2.78; C14 -0.87 -0.97 3.54; H15 -1.64 -0.29 3.92; C16 0.56 -0.82 3.74; H17 1.05 0.00 4.27; C18 1.21 2.44 2.92; H19 1.26 3.54 2.82; H20 1.19 2.20 4.00; H21 2.12 2.01 2.48; N22 0.01 1.91 2.24; C23 -1.18 2.42 2.94; H24 -1.16 2.15 4.01; H25 -2.10 2.01 2.48; H26 -1.23 3.53 2.88; Ru(s) 0.01 -0.19 -0.64; Al(s) 0.01 2.16 0.22; Al(s) 2.31 -0.19 0.07; Al(s) -2.29 -0.19 0.07; Al(s) 0.01 -2.48 0.14"}, "run_times": ["a search for a fragment's poses with the learned potential PET-MAD (152 atoms): 2,129 s on 16 vCPUs (Intel Xeon).", "relaxations with a learned potential, and not DFT (152 atoms): 35 s on one shared H100.", "rev-vdW-DF2 relaxation of a slab, 5 runs (126 to 152 atoms): 84 to 2,238 s each on 16 vCPUs (AMD EPYC, Intel Xeon).", "rev-vdW-DF2 single point on a slab, with a search for lower electronic states, 3 runs (126 to 152 atoms): 59 to 556 s each on 16 vCPUs (AMD EPYC).", "r²SCAN+rVV10 single point on a slab, with a search for lower electronic states, 2 runs (126 to 152 atoms): 229 to 273 s each on 16 vCPUs (AMD EPYC).", "optB88-vdW single point on a slab, with a search for lower electronic states, 2 runs (126 to 152 atoms): 97 to 100 s each on 16 vCPUs (AMD EPYC).", "RPBE single point on a slab, with a search for lower electronic states, 2 runs (126 to 152 atoms): 68 to 183 s each on 16 vCPUs (AMD EPYC, Intel Xeon).", "rev-vdW-DF2 force constants of an adsorbate by finite differences in the DFT code, 5 runs (152 atoms): 877 to 1,606 s each on 16 vCPUs (AMD EPYC)."]}